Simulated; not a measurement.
{"formula": "Mg2Co3Ga", "space_group": "R-3m", "property": "magnetic ground state among collinear orders", "method": {"name": "r²SCAN", "program": "dft", "known_error": "On metals of V to Ni other than oxides and halides in our tests, it told rightly whether a magnet has a net moment or is an antiferromagnet in 82 of 96, made strong magnets' net moments 14% too large on average, and gave moments to 13 of 22 that have no magnetic order. Its competing phases and elements may have used any of our builds. Put on one zero, their energies agreed within 0.13 meV per atom in nine of ten, but about one magnetic run in fifty ended in another state."}, "notes": ["The moments are spins alone, and a site's is that within a sphere whose radius is about 0.4 of its atom's shortest bond.", "Moments that are too large can reverse the polarisation's sign, as they do in iron.", "In our tests r²SCAN made most magnetic metals' net moments too large, a few by over half. A weak moment can be several times too large, and even a large one may not be real."], "caution": "Some of these results are doubtful; see the notes after them.", "values": {"magnetic_order": "ferromagnetic", "kind_of_order_is_decided_in_this_method": true, "net_moment_μB_per_formula_unit": 4.25, "magnetisation_T": 0.59, "site_moments_μB": {"Mg": -0.08, "Co": 1.63}, "spin_polarisation_at_fermi_level_percent": -27, "list_of_orders": [{"order": "parallel spins", "energy_meV_per_magnetic_atom": 0}, {"order": "spins opposed in none of the Co–Co pairs at 2.45 Å and half at 4.26 Å", "energy_meV_per_magnetic_atom": 19.6}, {"order": "spins opposed in none of the Co–Co pairs at 2.45 Å and all at 4.26 Å", "energy_meV_per_magnetic_atom": 30}, {"order": "spins opposed in 1/3 of the Co–Co pairs at 2.45 Å and 2/3 at 4.26 Å", "energy_meV_per_magnetic_atom": 123}]}, "structure": {"cell": {"a": 4.893, "c": 12.09}, "sites": [["Mg", "6c", 0, 0, 0.3795], ["Co", "9d", 0.5, 0, 0.5], ["Ga", "3a", 0, 0, 0]], "relaxed_in": "r²SCAN", "starting_structure": "a calculated one from the Alexandria database"}, "ground_state": {"method": "r²SCAN", "program": "dft", "energy_above_hull_meV_per_atom": 0}, "notes_on_the_results": {"notes": ["By their coarse meshes of k-points, the list's energies can be several meV off.", "The polarisation is averaged over about 0.1 eV, and is negative since it favours the minority spin.", "This is the lowest state found from ten collinear starts. The list's distances and energies, per Co, are from rougher runs with fewer k-points, on the structure relaxed from parallel spins. With the two compared states relaxed and with the full k-points, the best other state of short period (spins opposed in none of the pairs at 2.45 Å and all at 4.26 Å) lies 34 meV per Co higher. An order that turns over less often, as with two layers up and two down, or unevenly, as with one spin in four, lies closer to parallel spins, at +22 meV per Co with the full k-points, but isn't counted as the best other state. The list leaves out further states, from +137 up."]}}